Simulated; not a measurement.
{"formula": "Bi6SnTe10", "space_group": "R-3m", "property": "effective masses", "method": {"name": "r²SCAN+rVV10 without spin–orbit coupling or phonons, as the bare bands' conductivity masses, averaged over each edge's carriers at 300 K", "program": "The DFT code and BoltzTraP2 26.3.1", "known_error": "In our tests on two lead chalcogenides, of whose gaps spin–orbit coupling takes much, masses without it were about four times the measured ones or more."}, "notes": ["A carrier's mass is the harmonic mean over directions.", "The distance to the next band is the least at one k-point, among the states within 0.1 eV of the edge.", "Coordinates of k are in the reciprocal axes of the conventional cell.", "The remaining notes are on the crystal's structure and ground state.", "The ground state's band edges weren't searched for again with spin–orbit coupling, so its gap with that may be too wide. The ground state's two gaps alone don't show whether spin–orbit coupling has inverted the bands.", "Without spin–orbit coupling, the gap in r²SCAN+rVV10 of a compound of Pb, Bi or Po can be far wider than the real one, as it is in PbTe and Bi₂Te₃.", "With spin–orbit coupling a gap in r²SCAN+rVV10 is usually too narrow, unless the bands are inverted, so it needn't be nearer the real one than the gap without."], "caution": "Some of these results are doubtful; see the notes after them.", "values": {"electron_mass_mₑ": 0.25, "electron_masses_by_direction_mₑ": {"in the ab plane": 0.17, "along c": 3.0}, "electron_density_of_states_mass_mₑ": 0.25, "effective_density_of_conduction_states_at_300_K_per_cm3": 3.1e+18, "conduction_bottom_at": "zone-boundary point k = (0, 0, 1.5)", "distance_to_the_next_conduction_band_eV": 0.07, "hole_mass_mₑ": 0.52, "hole_masses_by_direction_mₑ": {"in the ab plane": 0.4, "along c": 1.3}, "hole_density_of_states_mass_mₑ": 0.51, "effective_density_of_valence_states_at_300_K_per_cm3": 9.1e+18, "valence_top_at": "zone-boundary point k = (0, 0, 1.5)", "distance_to_the_next_valence_band_eV": 0.04}, "structure": {"cell": {"a": 4.403, "c": 105.11}, "sites": [["Bi", "6c", 0, 0, 0.2356], ["Bi", "6c", 0, 0, 0.2961], ["Bi", "6c", 0, 0, 0.4698], ["Sn", "3a", 0, 0, 0], ["Te", "6c", 0, 0, 0.0534], ["Te", "6c", 0, 0, 0.1171], ["Te", "6c", 0, 0, 0.1806], ["Te", "6c", 0, 0, 0.351], ["Te", "6c", 0, 0, 0.4148]], "relaxed_in": "r²SCAN+rVV10", "starting_structure": "a guess, made by putting other elements into another crystal's structure, and relaxing or resizing it with learned potentials"}, "ground_state": {"method": "r²SCAN+rVV10", "program": "dft", "energy_above_hull_meV_per_atom": 0, "magnetic_order": "none"}, "notes_on_the_results": {"notes": ["Spin–orbit coupling, which is left out, takes much of HSE06's gap, so the real masses may be far from these, and even several times lighter.", "Spin–orbit coupling may invert these bands, which would make these masses false."]}, "run_times": {"this_property": ["r²SCAN+rVV10 single point with band energies, 6 runs (17 atoms, 49 k-points): from 9 s (bands at 14 k-points) to 89 s (bands at 320 k-points) on 16 vCPUs (AMD EPYC), summing to 4.4 min.", "BoltzTraP2, band interpolation and Boltzmann transport (17 atoms, 11 bands, 465 irreducible k-points): 7 s on 4 vCPUs (AMD EPYC).", "Together these used 71 vCPU-minutes."]}}